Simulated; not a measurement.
{"formula": "Y2Cu3Ga6", "space_group": "P-62m", "property": "relaxed structure and formation energy", "method": {"name": "r²SCAN", "program": "dft", "known_error": "On alloys and other crystals with few anions or none in our tests, it missed measured formation enthalpies by 0.05 eV per atom and volumes by 1.5% on average. Its competing phases and elements may have used any of our builds. Put on one zero, their energies agreed within 0.13 meV per atom in nine of ten, but about one magnetic run in fifty ended in another state."}, "notes": ["A learned potential took the relaxation's first steps, and DFT finished it. No distortion of lower symmetry was looked for, except any that an order of spins or orbitals brings, so the crystal may be unstable against one.", "The hull is built from a list of measured and predicted phases of these elements, in the same method. Most of those were relaxed by a learned potential and then loosely by DFT, which in a few left the potential's cell as it was.", "In our tests the cohesive energies of 22 transition metals missed by 0.4 eV per atom on average, and a compound carries its elements' errors in proportion.", "The states at the Fermi level are averaged over about 0.1 eV.", "A label such as Ga1 counts that element's sites, in the structure's order.", "The formation energy is relative to hcp Y (ferromagnetic in r²SCAN, unlike the real metal; the moments lower that metal by about 40 meV per Y atom), fcc Cu and α-Ga.", "Our list of phases has no other structure of this formula, so none was compared."], "values": {"formation_energy_eV_per_atom": -0.447, "energy_above_hull_meV_per_atom": 57, "cohesive_energy_eV_per_atom": 3.81, "band_gap_eV": 0.0, "states_at_fermi_level_per_eV_per_atom": 0.5, "unenhanced_sommerfeld_coefficient_mJ_per_K2_per_mol_of_atoms": 1.19, "density_g_per_cm3": 6.77, "volume_Å3_per_atom": 17.55, "magnetic_order": "none", "dimensions_of_bonding": 3, "is_polar": false, "nearest_neighbours_Å": {"Cu–Ga": 2.37, "Y–Cu": 3.11}, "neighbours": {"Y": "6 Cu at 3.11 Å and 9 Ga (3 at 3.11 and 6 at 3.26 Å)", "Cu": "5 Ga (2 at 2.37, 1 at 2.40 and 2 at 2.54 Å) and 4 Y at 3.11 Å", "Ga1": "2 Cu at 2.37 Å, 6 Ga (2 at 2.53 and 4 at 2.87 Å) and 2 Y at 3.11 Å", "Ga2": "3 Cu (1 at 2.40 and 2 at 2.54 Å), 4 Ga at 2.87 Å and 4 Y at 3.26 Å"}, "lowest_mixture_of_other_formulas": [{"formula": "YCuGa3", "space_group": "I4mm", "share_of_atoms": 0.511, "formation_energy_eV_per_atom": -0.542, "structure_is_by_analogy": true}, {"formula": "Y2Cu3Ga5", "space_group": "Ibam", "share_of_atoms": 0.341, "formation_energy_eV_per_atom": -0.536, "structure_is_from": "Alexandria"}, {"formula": "YCu6Ga6", "space_group": "Immm", "share_of_atoms": 0.148, "formation_energy_eV_per_atom": -0.304, "structure_is_by_analogy": true}], "energy_above_that_mixture_meV_per_atom": 57}, "structure": {"cell": {"a": 7.434, "c": 4.033}, "sites": [["Y", "2c", "1/3", "2/3", 0], ["Cu", "3g", 0.3649, 0, 0.5], ["Ga", "3f", 0.1967, 0, 0], ["Ga", "3g", 0.6872, 0, 0.5]], "relaxed_in": "r²SCAN", "before_relaxation": {"source": "a calculated one from the Alexandria database", "space_group": "P-62m", "cell": {"a": 7.553, "c": 4.024}, "sites": [["Y", "2c", "1/3", "2/3", 0], ["Cu", "3g", 0.3665, 0, 0.5], ["Ga", "3f", 0.1951, 0, 0], ["Ga", "3g", 0.6857, 0, 0.5]]}}, "notes_on_the_results": {"notes": ["No lower state came from starting with parallel or opposed spins."]}, "run_times": {"relaxation_and_ground_state": ["The learned potential PET-MAD, first guess at the structure, which DFT may not use (11 atoms): 13 s on 4 vCPUs (AMD EPYC).", "r²SCAN single point, 9 runs (11 atoms): from 15 s (225 k-points, light settings) to 34 s (588 k-points) on 4 vCPUs (AMD EPYC), summing to 3.2 min.", "r²SCAN single point, 3 runs (22 atoms, spin-polarised, light settings): from 14 s (5×5×5 k-mesh) to 36 s (162 k-points) on 16 vCPUs (AMD EPYC), summing to 65 s.", "r²SCAN relaxation (11 atoms, 225 k-points, 5 steps): 25 s on 4 vCPUs (AMD EPYC).", "r²SCAN single point with band energies (11 atoms, 270 k-points, bands at 120 k-points): 12 s on 16 vCPUs (AMD EPYC).", "Together these used 36 vCPU-minutes."]}}